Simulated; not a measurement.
{"formula": "V3Ni2Rh3", "space_group": "Pmmm", "property": "magnetocrystalline anisotropy and orbital moments", "method": {"name": "r²SCAN with spin–orbit coupling, in the projected form, by second variation, summed by tetrahedra", "program": "dft", "known_error": "On 20 ferromagnetic metals in our tests, given their measured structures and orders, it had the measured easy direction for 16 and the anisotropy constant within a factor of two for 10, but another order can reverse its sign. r²SCAN has no unique form for spins that can tilt. On 60 random magnets with small cells, in the DFT code but with smearing, older PAW data and coarser k-meshes, the spin–orbit part in its multicollinear form, which we trust less, differed from the projected form's by a median of 21%, and had the other sign for 6. In the projected form, second variation came within 10% of self-consistent runs for 56 of the 58 of those that had both."}, "notes": ["The anisotropy is for 0 K, and includes the dipolar energy. We haven't tested the orbital moments against measurements."], "caution": "The crystal's structure or ground state is in some doubt; see the notes after the results.", "values": {"anisotropy_constant_MJ_per_m3": 0.013, "anisotropy_energy_meV_per_magnetic_atom": 0.0084, "easy_axis": "a", "hard_axis": "b", "direction_is_clear_of_the_k_point_error": false, "orbital_moments_μB": {"spins along a": {"Ni": 0.002}, "spins along c": {"Ni": 0.004}}}, "structure": {"cell": {"a": 3.733, "b": 3.754, "c": 7.182}, "sites": [["V", "1a", 0, 0, 0], ["V", "2s", 0.5, 0, 0.2521], ["Ni", "2r", 0, 0.5, 0.2511], ["Rh", "1c", 0, 0, 0.5], ["Rh", "1f", 0.5, 0.5, 0], ["Rh", "1h", 0.5, 0.5, 0.5]], "relaxed_in": "r²SCAN", "starting_structure": "a calculated one from the Alexandria database"}, "ground_state": {"method": "r²SCAN", "program": "dft", "energy_above_hull_meV_per_atom": 49, "magnetic_order": "antiferromagnetic"}, "notes_on_the_results": {"notes": ["In the calculated order, spins are opposed in all of the V1–V1 pairs at 3.73 Å and in none at 3.75 Å. An element's sites are numbered as they come in the structure. The real crystal's pattern can be another.", "Spin–orbit coupling is added to the collinear state by second variation. In r²SCAN the spin moments within atomic spheres are V1 ±0.71, Ni ±0.06 μB.", "The easiest direction comes out as a. Spins along c cost 0.0084 meV per magnetic atom more, and along b, the hardest, 0.0152. The barrier between the first two is K = 0.0134 MJ/m³, to within about 0.0168 from the k-points and how they are summed. K is too near its error, so which direction is easier isn't settled.", "In meV per magnetic atom, the energy along c less that along a is made of +0.0223 from spin–orbit coupling in second variation with smearing, −0.0102 from removing the smearing and −0.0037 from the dipolar fields between the atoms (without a sample's shape). Half the change in each element's spin–orbit energy is V +0.0054, Ni +0.0140, Rh +0.0039. That splits what two elements cause together equally between them, and would add up to the first part if second order were exact.", "Orbital moments are means over a site's atoms, projected on orthogonalised (Löwdin) atomic orbitals, in second variation, and positive where parallel to the atom's spin.", "The dipolar part is summed over the spin density of the run without spin–orbit coupling. It leaves out each atom's field on itself, taking an atom to be all the points that lie nearest to it. With touching spheres as the atoms, it would be −0.0038 meV per magnetic atom, in place of −0.0037.", "In its projected form, r²SCAN sees the spin density only along the direction that is being tested, so a tilt of the spins away from that direction has no exchange field.", "The moments in this calculation differ from the ground state's by up to 0.12 μB, so it may be in another electronic state, with another anisotropy.", "The finest k-mesh has 2,000 points. The directions' energies are summed on it by tetrahedra, which have no smearing but converge more slowly with the k-mesh. The density, the spin and orbital moments and the elements' shares have a Gaussian smearing of 0.1 eV. The PAW data and the cutoff, of 528 eV, are the defaults of the DFT code.", "The remaining notes are on the crystal's structure and ground state.", "DFT often gives a metal weak moments that the real one lacks, so this one's may not be real."]}, "run_times": {"this_property": ["r²SCAN single point (16 atoms, 250 k-points, spin-polarised): 40 s on 8 vCPUs (Intel Xeon).", "NumPy and SciPy, dipolar sum over the spin density: 6 s on 8 vCPUs (Intel Xeon).", "r²SCAN single point with force-theorem magnetic anisotropy, continued from the converged state (16 atoms, 250 k-points, 2,000-point k-mesh for the non-self-consistent bands, spin-polarised): 7.2 min on 8 vCPUs (Intel Xeon).", "Together these used 64 vCPU-minutes."]}}